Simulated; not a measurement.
{"formula": "Pt8Cu2Ga", "space_group": "C2/m", "property": "Bader charges", "method": {"name": "r²SCAN, with Bader's analysis of the density", "program": "our DFT code", "known_error": "In our tests on over 100 crystals, our DFT code's and VASP's mean charges of an element differed by 0.01 e in the median, and by about 0.3 e at most, in perchlorates, where our DFT code's match a calculation with all the electrons."}, "notes": ["A Bader charge is not an oxidation state: in a salt it's usually smaller, and in an alloy it also counts how the atoms share the space.", "Our own script averages the atoms' charges, and gives any maximum of the density on a bond between two like atoms of a non-metal or metalloid to those atoms.", "Electrons between the atoms, as in an electride, count as an atom's unless the density has a maximum there.", "The values leave out spin–orbit coupling."], "structure": {"cell": {"a": 13.861, "b": 3.93, "c": 6.104, "beta": 105.4}, "sites": [["Pt", "4i", 0.0949, 0, 0.4479], ["Pt", "4i", 0.1804, 0, 0.9161], ["Pt", "4i", 0.3603, 0, 0.8088], ["Pt", "4i", 0.4523, 0, 0.2731], ["Cu", "4i", 0.2735, 0, 0.3645], ["Ga", "2a", 0, 0, 0]], "relaxed_in": "r²SCAN", "starting_structure": "a calculated one from the Alexandria database"}, "values": {"mean_charges_e": {"Pt": -0.23, "Cu": 0.43, "Ga": 1.01}, "mean_basin_volumes_Å3": {"Pt": 16.2, "Cu": 10.2, "Ga": 10.1}}, "ground_state": {"method": "r²SCAN", "program": "our DFT code", "energy_above_hull_meV_per_atom": 53, "magnetic_order": "none"}, "run_times": {"this_property": ["Our DFT code, r²SCAN single point with Bader charges (11 atoms, 600 k-points): 22 s on 16 vCPUs (AMD EPYC)."]}}